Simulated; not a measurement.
{"formula": "Sn2MoO6", "space_group": "P321", "property": "effective masses", "method": {"name": "r²SCAN+U without spin–orbit coupling or phonons, as the bare bands' conductivity masses, averaged over each edge's carriers at 300 K", "program": "The DFT code and BoltzTraP2 26.3.1"}, "notes": ["A carrier's mass is the harmonic mean over directions.", "The distance to the next band is the least at one k-point, among the states within 0.1 eV of the edge.", "Spin–orbit coupling on its heavy atoms can change the masses markedly.", "The moments are held in their order, which a real crystal may have lost at 300 K. Another order, even of nearly the same energy, can halve or double a heavy mass.", "These masses can depend strongly on the U, and with the same U two codes differed by a quarter in one of our tests. Real carriers in such a crystal may hop as small polarons, which are left out.", "The remaining notes are on the crystal's structure and ground state.", "The gap in r²SCAN+U may be too narrow, but a U on Mo or W can also open a gap in a crystal that is really a metal.", "r²SCAN+U can choose the wrong magnetic order, or give one to a crystal that really has none."], "caution": "Some of these results are doubtful; see the notes after them.", "structure": {"cell": {"a": 8.951, "c": 4.589}, "sites": [["Sn", "3e", 0.3575, 0, 0], ["Sn", "3f", 0.6921, 0, 0.5], ["Mo", "1a", 0, 0, 0], ["Mo", "2d", "1/3", "2/3", 0.496], ["O", "6g", 0.0998, 0.2216, 0.2317], ["O", "6g", 0.1127, 0.5729, 0.2588], ["O", "6g", 0.2173, 0.4452, 0.7332]], "relaxed_in": "r²SCAN+U (U = 2.7 eV on Mo)", "starting_structure": "a calculated one from the Alexandria database"}, "values": {"electron_mass_mₑ": 0.37, "electron_masses_by_direction_mₑ": {"in the ab plane": 0.35, "along c": 0.44}, "electron_density_of_states_mass_mₑ": 0.35, "effective_density_of_conduction_states_at_300_K_per_cm3": 5.3e+18, "distance_to_the_next_conduction_band_of_its_spin_eV": 0.08, "hole_mass_mₑ": 11, "hole_masses_by_direction_mₑ": {"in the ab plane": 8.6, "along c": 24}, "hole_density_of_states_mass_mₑ": 13, "effective_density_of_valence_states_at_300_K_per_cm3": 1.2e+21, "distance_to_the_next_valence_band_of_its_spin_eV": 0.0}, "ground_state": {"method": "r²SCAN+U", "program": "dft", "energy_above_hull_meV_per_atom": 88, "magnetic_order": "antiferromagnetic"}, "notes_on_the_results": {"notes": ["The magnetic cell is twice as large as the crystal's primitive cell. That folds the bands, so the next band can be the same one, brought from another wavevector.", "The remaining notes are on the crystal's structure and ground state.", "Another structure of this formula, one from Alexandria in space group P4_2/mnm, lies 71 meV per atom below the crystal."], "on_the_method": {"known_error": "We have no test on magnets or on bands as narrow as its holes', whose masses depend strongly on the functional and the U, and whose real carriers often hop as small polarons."}}, "run_times": {"this_property": ["r²SCAN+U single point with band energies, 8 runs (54 atoms, 72 k-points, spin-polarised): from 37 s (bands at 1 k-point) to 7.2 min (bands at 160 k-points) on 16 vCPUs (AMD EPYC), summing to 32 min.", "BoltzTraP2, band interpolation and Boltzmann transport (54 atoms, 18 bands, 140 irreducible k-points): 4 s on 4 vCPUs (Intel Xeon).", "Together these used 8.7 vCPU-hours."]}}